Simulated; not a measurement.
{"formula": "Ti3B2", "space_group": "P4/mbm", "property": "electric field gradients and quadrupole couplings", "method": {"name": "r²SCAN", "program": "dft", "known_error": "In our tests on 74 crystals, none a known magnet or with a U, 83 quadrupole couplings lay typically 10% from the measured ones, but small ones can be far off, and in four salts with nearly degenerate d orbitals Fe's Mössbauer splittings were mostly 1.6 to 3 times too large."}, "notes": ["The gradients are for atoms at rest. Vzz is the tensor's principal value of largest size. A coupling is the size of eQVzz/h, for the isotope's tabulated quadrupole moment Q (Stone, IAEA, INDC(NDS)-0833, 2021). A site's number counts its element's sites in the structure's order.", "The gradients are those of the magnetic state, whose order, uneven filling of the orbitals or slight distortion can give a site a gradient or an asymmetry that the structure's symmetry forbids. Where it makes a site's atoms differ, the largest is given. An NQR line leaves out the hyperfine field of that order, which would split it.", "The remaining notes are on the crystal's structure and ground state.", "r²SCAN can give a metal moments that are too large, or that the real one lacks, and can choose the wrong order."], "caution": "Some of these results are doubtful; see the notes after them.", "structure": {"cell": {"a": 6.048, "c": 3.235}, "sites": [["Ti", "2a", 0, 0, 0], ["Ti", "4h", 0.1791, 0.6791, 0.5], ["B", "4g", 0.3968, 0.8968, 0]], "relaxed_in": "r²SCAN", "starting_structure": "a calculated one from the Open Quantum Materials Database"}, "values": {"sites": {"Ti1": {"Vzz_1e21_V_per_m2": 2.03, "asymmetry": 0.0, "isotope": "49Ti", "quadrupole_coupling_size_MHz": 12.1, "highest_NQR_line_MHz": 2.6}, "Ti2": {"Vzz_1e21_V_per_m2": -2.02, "asymmetry": 0.96, "isotope": "49Ti", "quadrupole_coupling_size_MHz": 12.1, "highest_NQR_line_MHz": 2.34}, "B": {"Vzz_1e21_V_per_m2": 0.38, "asymmetry": 0.44, "Vzz_axis": "along c", "isotope": "11B", "quadrupole_coupling_size_MHz": 0.373, "highest_NQR_line_MHz": 0.193}}}, "ground_state": {"method": "r²SCAN", "program": "dft", "energy_above_hull_meV_per_atom": 77, "magnetic_order": "antiferromagnetic"}, "notes_on_the_results": {"notes": ["By Löwdin's projections, B's p orbital along the axis of Vzz holds 0.92 electrons, and the two across it 0.96 each on average. These counts move charge from anions to cations, so they compare only between sites with like neighbours, and to about 0.03 electron. In our tests an imbalance of under 0.2 electron followed the gradient poorly.", "At Ti1 and Ti2, a coarser mesh of k-points may change the gradient by up to a quarter, or by 0.04 × 10²¹ V/m² where it is small.", "Where the asymmetry is near 1, Vzz's sign and axis say little."]}, "run_times": {"this_property": ["r²SCAN single point with electric field gradients, 2 runs (20 atoms, spin-polarised): 14 s (360 k-points) and 30 s (768 k-points) on 16 vCPUs (AMD EPYC).", "r²SCAN single point (20 atoms, 360 k-points, spin-polarised): 22 s on 16 vCPUs (AMD EPYC).", "Together these used 18 vCPU-minutes."]}}